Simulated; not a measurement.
{"material": "amorphous SiO₂/largely crystalline HfO₂ with an oxide layer of 50% Ba and 50% Pa", "family": "dipole layers between amorphous silica and largely crystalline hafnia", "design": {"dopant": "Ba", "codopant": "Pa", "share": 50}, "added_cations_1e14_per_cm2": {"Ba": 3.63, "Pa": 3.63}, "method": "Learned potentials made this structure. NEP89 quenched the two films, and PET-MAD relaxed them, and then, with every mass set to 25 u, melted the middle of the stack at 5000 K, held it at 3200 K for 4.5 ps, cooled it to 1400 K in 9 ps and then to 100 K, and relaxed it. r²SCAN at 500 eV (PAW, Γ point, dipole correction) then relaxed it for up to 12 steps, towards 0.12 eV/Å. Atoms tagged 0 stayed where the potentials put them, and those tagged 2 moved as one body. The undoped stacks' and crystalline oxides' values were calculated beforehand in the DFT code, with the same PAW files. A threshold shift is the vacuum step of a blank, which is the same stack with a layer of HfO₂, less this stack's.", "check_against_measurements": "This method missed its check: for six elements, differences between mean shifts were 0.32 V off, where 0.25 was allowed and predicting no change gives 0.44. That supports a large change's direction, and not its size. The other quantities are unchecked. No measured shift was compared for Ba. No measured shift was compared for Pa.", "limits": "There is no silicon channel, gate metal or fixed charge, and the layer was put at the interface by hand. The potentials have no explicit long-range electrostatics. PET-MAD's energies favour large dipoles more than r²SCAN's do, so it probably exaggerates differences between layers. The slab's free faces can set its gap. The melt's height is fixed by an assumed volume for each oxide, which the added thickness mostly repeats.", "note": "This is one small glass. Its step scatters from glass to glass by 0.6 to 1.2 V, depending on the layer, so only the mean of many is a prediction. A state's shares are as the DFT code divides it among the atoms, and another division would give other shares.", "zero_of_the_shifts": "The blank only adds HfO₂ to HfO₂, which should shift nothing, yet its vacuum step lies 0.26 ± 0.05 V from that of the stack with no layer, for an unknown cause. So the zero of these shifts is unsure by about that much, and those from the blank were mostly more negative than the measured ones.", "threshold_shift_of_all_cells_V": {"mean": -0.665, "standard_error": 0.073, "cells": 128, "mean_from_the_stack_with_no_layer": -0.401}, "r2SCAN": {"vacuum_step_hafnia_less_silica_eV": -1.49, "slab_gap_eV": 2.798, "highest_filled_state_shares": {"O": 0.94, "Si": 0.03, "Hf": 0.0, "Pa": 0.0, "Ba": 0.02}, "lowest_empty_state_shares": {"O": 0.14, "Si": 0.0, "Hf": 0.0, "Pa": 0.85, "Ba": 0.0}, "threshold_shift_V": 0.062, "largest_force_left_eV_per_angstrom": 0.088, "dopants": {"Ba": {"effective_coordination_number": 5.53, "oxygen_bond_angstrom": 2.729, "share_of_its_oxygens_on_Si": 0.79, "share_of_its_oxygens_on_Hf": 0.16}, "Pa": {"effective_coordination_number": 5.61, "oxygen_bond_angstrom": 2.181, "share_of_its_oxygens_on_Si": 0.35, "share_of_its_oxygens_on_Hf": 0.55}}, "Si_O_Si_bridges": 41, "oxygens_on_one_Si": 14, "O_O_bonds": 0}, "structure_from_the_learned_potentials": {"cell_angstrom": [10.5, 10.5, 30.0], "elements": "O Si Si Si O O O Si O O O Si Si O Si O Si Si Si O Si O O Si O O O Si Si O O O O O Si O O Si O O Si O O O O Si O O Si O O O O Si O Si O O O Si Si O O Si O O O O O O O O O O O O O O O Hf O O O Hf O O O Hf O O Hf O Hf O O O O Hf O O O Hf O O Hf O O Hf Hf Hf O O O Hf O Hf O O O O O Hf Hf Hf Hf O O O Hf Hf O O Hf O O O Hf Hf Hf O Hf O O O O Pa O Ba O O O O O O O Ba O Pa O Ba Pa O Pa O Ba O", "tags": "0011110000011011100100011010011000111010011111001101010011111000110111101221211111121212122121112112222112212112212122121212211112221222112122211111111111111111111111", "positions_angstrom": [[3.377, 3.662, 6.033], [4.443, 4.417, 7.017], [7.327, 6.789, 9.086], [4.39, 4.005, 13.826], [7.005, 6.365, 10.645], [0.323, 4.537, 14.037], [4.053, 10.207, 8.482], [3.452, 9.07, 7.479], [10.32, 10.194, 5.847], [0.429, 7.787, 7.13], [9.6, 4.135, 7.344], [3.162, 9.636, 12.752], [4.653, 0.15, 9.953], [0.727, 4.237, 5.389], [6.351, 3.333, 11.603], [4.334, 1.724, 9.95], [1.905, 0.685, 15.136], [1.226, 7.245, 8.478], [0.24, 4.218, 8.463], [7.022, 4.0, 18.774], [5.361, 7.169, 6.961], [0.87, 9.965, 8.302], [9.397, 2.346, 5.356], [9.652, 7.594, 10.502], [0.935, 1.229, 10.088], [4.699, 8.564, 6.575], [7.258, 1.27, 15.969], [9.644, 3.925, 5.758], [10.428, 0.563, 8.977], [2.802, 0.411, 13.785], [8.981, 0.383, 9.776], [4.219, 6.012, 6.894], [7.773, 5.666, 7.989], [6.551, 6.678, 5.969], [1.061, 2.73, 10.694], [5.175, 4.085, 10.755], [10.432, 3.609, 9.915], [0.819, 9.331, 6.801], [4.48, 5.587, 13.93], [2.749, 7.837, 8.316], [1.814, 3.294, 6.236], [8.601, 7.775, 9.227], [4.038, 8.571, 13.594], [7.08, 9.094, 15.169], [7.691, 4.188, 11.895], [1.255, 3.288, 13.652], [6.019, 4.172, 6.624], [0.948, 5.666, 8.574], [7.549, 0.649, 10.634], [7.748, 0.256, 12.147], [9.992, 1.498, 7.723], [1.176, 2.15, 14.804], [1.41, 1.772, 5.825], [4.02, 3.288, 9.959], [2.364, 9.515, 6.351], [7.235, 5.285, 6.479], [1.776, 9.008, 12.3], [0.685, 2.608, 12.263], [0.643, 7.789, 9.889], [7.185, 10.159, 16.355], [8.095, 5.728, 11.733], [4.112, 3.984, 8.542], [5.928, 7.349, 8.489], [10.37, 1.303, 6.142], [9.532, 6.002, 11.004], [6.267, 10.32, 9.954], [1.483, 3.366, 7.834], [9.248, 8.481, 11.719], [4.066, 10.069, 11.375], [6.969, 2.178, 10.642], [2.509, 3.441, 10.558], [8.346, 4.826, 5.363], [5.385, 3.978, 20.714], [3.563, 5.342, 22.827], [0.062, 0.091, 22.824], [0.122, 1.488, 19.01], [7.061, 7.87, 22.636], [2.794, 3.735, 13.366], [3.587, 4.198, 18.998], [1.824, 5.438, 19.194], [5.31, 6.735, 20.979], [1.781, 1.463, 21.04], [7.361, 4.345, 14.842], [0.062, 3.868, 24.212], [0.73, 10.094, 15.378], [8.811, 2.574, 24.584], [1.826, 4.012, 20.728], [1.812, 1.205, 23.106], [3.267, 1.611, 19.035], [5.311, 7.827, 24.592], [3.563, 3.867, 24.209], [3.456, 9.588, 18.936], [5.314, 1.204, 23.106], [5.144, 2.144, 17.614], [0.161, 6.785, 18.86], [1.914, 7.758, 16.62], [3.561, 2.616, 22.623], [8.967, 0.282, 19.112], [5.229, 1.435, 20.866], [1.816, 5.015, 24.643], [3.562, 0.089, 22.821], [8.812, 6.46, 23.124], [1.811, 2.574, 24.577], [8.962, 6.718, 16.926], [8.862, 5.261, 18.641], [8.812, 10.271, 24.64], [0.063, 5.344, 22.831], [7.115, 7.872, 20.545], [0.061, 9.124, 24.219], [1.795, 0.189, 19.448], [8.034, 6.404, 13.192], [5.312, 2.573, 24.578], [0.055, 2.62, 22.625], [5.133, 0.358, 18.951], [5.313, 5.014, 24.642], [0.065, 8.004, 20.479], [0.053, 7.871, 22.637], [8.809, 7.828, 24.598], [8.791, 4.196, 16.928], [7.061, 2.618, 22.624], [1.807, 6.705, 20.896], [8.812, 1.207, 23.109], [7.106, 2.757, 20.469], [5.314, 6.456, 23.12], [7.064, 3.866, 24.212], [2.055, 4.701, 17.062], [8.703, 9.193, 20.284], [7.088, 6.582, 19.011], [3.649, 8.117, 20.42], [3.562, 9.123, 24.215], [7.064, 5.343, 22.828], [1.813, 10.27, 24.637], [0.029, 2.937, 20.498], [5.311, 10.269, 24.638], [1.809, 7.828, 24.59], [8.814, 5.016, 24.644], [5.387, 5.37, 19.191], [3.584, 2.886, 20.602], [7.062, 9.122, 24.218], [1.796, 9.205, 20.809], [1.812, 6.457, 23.12], [7.063, 0.089, 22.824], [3.56, 7.867, 22.635], [8.898, 6.769, 21.005], [8.863, 1.464, 20.961], [0.081, 8.326, 16.704], [5.895, 9.904, 17.355], [2.074, 6.644, 13.17], [0.255, 9.442, 18.764], [8.765, 3.99, 20.501], [10.37, 7.207, 14.792], [4.516, 3.222, 15.267], [3.662, 6.732, 18.959], [5.575, 9.192, 20.201], [2.7, 0.986, 16.5], [6.551, 8.606, 12.702], [7.162, 1.212, 19.056], [9.042, 5.576, 15.033], [8.58, 9.913, 17.264], [10.159, 10.411, 12.874], [6.664, 3.264, 16.515], [5.497, 3.094, 12.973], [3.226, 3.103, 17.041], [0.157, 4.273, 18.914], [4.631, 7.596, 16.088], [5.342, 5.007, 17.133]]}, "structure_after_r2SCAN": {"cell_angstrom": [10.5, 10.5, 30.0], "elements": "O Si Si Si O O O Si O O O Si Si O Si O Si Si Si O Si O O Si O O O Si Si O O O O O Si O O Si O O Si O O O O Si O O Si O O O O Si O Si O O O Si Si O O Si O O O O O O O O O O O O O O O Hf O O O Hf O O O Hf O O Hf O Hf O O O O Hf O O O Hf O O Hf O O Hf Hf Hf O O O Hf O Hf O O O O O Hf Hf Hf Hf O O O Hf Hf O O Hf O O O Hf Hf Hf O Hf O O O O Pa O Ba O O O O O O O Ba O Pa O Ba Pa O Pa O Ba O", "tags": "0011110000011011100100011010011000111010011111001101010011111000110111101221211111121212122121112112222112212112212122121212211112221222112122211111111111111111111111", "positions_angstrom": [[3.377, 3.662, 6.033], [4.443, 4.417, 7.017], [7.336, 6.803, 9.072], [4.797, 3.652, 13.789], [7.043, 6.382, 10.646], [0.769, 4.356, 14.058], [4.053, 10.207, 8.482], [3.452, 9.07, 7.479], [10.32, 10.194, 5.847], [0.429, 7.787, 7.13], [9.6, 4.135, 7.344], [3.364, 9.452, 12.738], [4.702, 0.106, 9.941], [0.727, 4.237, 5.389], [6.513, 3.247, 11.399], [4.4, 1.691, 9.977], [2.259, 0.481, 15.121], [1.226, 7.245, 8.478], [0.24, 4.218, 8.463], [7.894, 3.567, 18.604], [5.361, 7.169, 6.961], [0.87, 9.965, 8.302], [9.397, 2.346, 5.356], [9.672, 7.612, 10.45], [0.953, 1.226, 10.062], [4.699, 8.564, 6.575], [8.219, 0.877, 15.832], [9.644, 3.925, 5.758], [10.428, 0.563, 8.977], [3.167, 0.234, 13.788], [9.006, 0.273, 9.71], [4.219, 6.012, 6.894], [7.773, 5.666, 7.989], [6.551, 6.678, 5.969], [1.135, 2.703, 10.687], [5.265, 4.054, 10.712], [10.496, 3.605, 9.94], [0.819, 9.331, 6.801], [4.864, 5.233, 13.955], [2.749, 7.837, 8.316], [1.814, 3.294, 6.236], [8.603, 7.8, 9.192], [4.323, 8.363, 13.474], [8.126, 8.823, 14.92], [7.821, 4.131, 11.708], [1.594, 3.025, 13.671], [6.019, 4.172, 6.624], [0.948, 5.666, 8.574], [7.621, 0.623, 10.555], [7.847, 0.354, 12.093], [9.992, 1.498, 7.723], [1.371, 1.832, 14.745], [1.41, 1.772, 5.825], [4.08, 3.256, 9.948], [2.364, 9.515, 6.351], [7.235, 5.285, 6.479], [1.933, 8.832, 12.434], [0.902, 2.492, 12.277], [0.663, 7.827, 9.872], [8.072, 9.766, 16.202], [8.171, 5.684, 11.65], [4.112, 3.984, 8.542], [5.928, 7.349, 8.489], [10.37, 1.303, 6.142], [9.575, 6.009, 10.892], [6.314, 10.27, 9.955], [1.483, 3.366, 7.834], [9.273, 8.487, 11.676], [4.121, 9.954, 11.32], [7.108, 2.161, 10.362], [2.581, 3.436, 10.564], [8.346, 4.826, 5.363], [6.28, 3.543, 20.576], [4.468, 4.907, 22.661], [0.967, -0.344, 22.658], [0.989, 1.09, 18.88], [7.967, 7.434, 22.471], [3.178, 3.332, 13.483], [4.449, 3.807, 18.934], [2.665, 5.02, 19.034], [6.188, 6.312, 20.811], [2.712, 1.025, 20.863], [7.964, 4.015, 14.696], [0.968, 3.433, 24.046], [1.193, 9.8, 15.406], [9.716, 2.139, 24.418], [2.667, 3.58, 20.57], [2.717, 0.77, 22.94], [4.178, 1.212, 18.85], [6.216, 7.392, 24.426], [4.468, 3.431, 24.043], [4.354, 9.184, 18.746], [6.219, 0.768, 22.94], [6.033, 1.689, 17.398], [1.051, 6.415, 18.66], [2.562, 7.364, 16.222], [4.466, 2.18, 22.457], [9.856, -0.136, 19.01], [6.118, 0.997, 20.689], [2.721, 4.579, 24.477], [4.467, -0.347, 22.655], [9.717, 6.025, 22.958], [2.717, 2.139, 24.411], [9.695, 6.375, 16.838], [9.694, 4.869, 18.472], [9.718, 9.836, 24.474], [0.968, 4.909, 22.665], [8.008, 7.445, 20.394], [0.966, 8.688, 24.053], [2.684, -0.208, 19.243], [8.22, 6.251, 13.156], [6.217, 2.138, 24.412], [0.96, 2.184, 22.459], [6.032, -0.061, 18.759], [6.218, 4.578, 24.476], [0.961, 7.591, 20.312], [0.958, 7.436, 22.472], [9.715, 7.393, 24.433], [9.519, 3.896, 16.693], [7.966, 2.182, 22.458], [2.707, 6.294, 20.724], [9.717, 0.772, 22.943], [7.977, 2.323, 20.317], [6.22, 6.02, 22.954], [7.969, 3.431, 24.046], [2.957, 4.348, 16.99], [9.591, 8.767, 20.169], [7.949, 6.144, 18.871], [4.538, 7.706, 20.239], [4.468, 8.687, 24.05], [7.969, 4.907, 22.663], [2.719, 9.834, 24.471], [0.886, 2.535, 20.346], [6.216, 9.834, 24.472], [2.715, 7.392, 24.425], [9.719, 4.58, 24.478], [6.251, 4.942, 19.068], [4.45, 2.446, 20.462], [7.968, 8.686, 24.052], [2.698, 8.797, 20.605], [2.718, 6.022, 22.954], [7.968, -0.346, 22.658], [4.465, 7.432, 22.469], [9.804, 6.331, 20.816], [9.741, 1.033, 20.809], [0.742, 7.957, 16.584], [6.735, 9.482, 17.116], [2.504, 6.424, 13.141], [1.113, 9.052, 18.618], [9.614, 3.561, 20.356], [10.782, 7.005, 14.621], [5.199, 2.823, 15.151], [4.548, 6.345, 18.761], [6.488, 8.76, 19.992], [3.091, 0.818, 16.462], [6.796, 8.62, 12.667], [8.05, 0.792, 18.885], [9.473, 5.429, 14.838], [9.392, 9.453, 17.202], [10.227, 10.246, 13.058], [7.563, 2.846, 16.407], [5.774, 2.811, 12.772], [4.137, 2.726, 16.983], [0.973, 3.889, 18.765], [5.105, 7.038, 15.987], [6.114, 4.487, 17.031]]}, "run_times": ["melt and quench of 2 cells with the learned potential PET-MAD, 64 runs (166 atoms): 2,533 to 7,048 s each on 4 vCPUs (AMD EPYC, Intel Xeon).", "r²SCAN relaxation, 128 runs (166 atoms): 292 to 1,799 s each on 16 vCPUs (AMD EPYC, Intel Xeon).", "HSE06 single point, 4 runs (166 atoms): 450 to 884 s each on 16 vCPUs (AMD EPYC, Intel Xeon)."]}